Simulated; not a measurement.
{"formula": "Ta3Ni2Si", "space_group": "Fd-3m", "property": "Bader charges", "method": {"name": "r²SCAN, with Bader's analysis of the density", "program": "our DFT code", "known_error": "In our tests on over 100 crystals, our DFT code's and VASP's mean charges of an element differed by 0.01 e in the median, and by about 0.3 e at most, in perchlorates, where our DFT code's match a calculation with all the electrons."}, "notes": ["A Bader charge is not an oxidation state: in a salt it's usually smaller, and in an alloy it also counts how the atoms share the space.", "Our own script averages the atoms' charges, and gives any maximum of the density on a bond between two like atoms of a non-metal or metalloid to those atoms.", "Electrons between the atoms, as in an electride, count as an atom's unless the density has a maximum there.", "The values leave out spin–orbit coupling."], "values": {"mean_charges_e": {"Ta": 0.66, "Ni": -0.79, "Si": -0.39}, "mean_basin_volumes_Å3": {"Ta": 16.2, "Ni": 12.3, "Si": 12.7}}, "structure": {"origin_choice": 2, "cell": {"a": 11.115}, "sites": [["Ta", "48f", 0.4222, 0.125, 0.125], ["Ni", "32e", 0.2074, 0.2074, 0.2074], ["Si", "16c", 0, 0, 0]], "relaxed_in": "r²SCAN", "starting_structure": "a calculated one from the Materials Project"}, "ground_state": {"method": "r²SCAN", "program": "our DFT code", "energy_above_hull_meV_per_atom": 84, "magnetic_order": "none"}, "run_times": {"this_property": ["Our DFT code, r²SCAN single point with Bader charges (24 atoms, 7×7×7 k-mesh): 26 s on 16 vCPUs (AMD EPYC)."]}}